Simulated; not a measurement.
{"formula": "MgAlF5", "space_group": "Immm", "property": "Bader charges", "method": {"name": "r²SCAN, with Bader's analysis of the density", "program": "our DFT code", "known_error": "In our tests on over 100 crystals, our DFT code's and VASP's mean charges of an element differed by 0.01 e in the median, and by about 0.3 e at most, in perchlorates, where our DFT code's match a calculation with all the electrons."}, "notes": ["A Bader charge is not an oxidation state: in a salt it's usually smaller, and in an alloy it also counts how the atoms share the space.", "Our own script averages the atoms' charges, and gives any maximum of the density on a bond between two like atoms of a non-metal or metalloid to those atoms.", "The remaining notes are on the crystal's structure and ground state.", "The gap of a halide in r²SCAN is typically 25 to 35% too narrow, by our tests."], "caution": "The crystal's structure or ground state is in some doubt; see the notes after the results.", "structure": {"cell": {"a": 3.515, "b": 6.126, "c": 7.347}, "sites": [["Mg", "2a", 0, 0, 0], ["Al", "2c", 0.5, 0.5, 0], ["F", "2d", 0.5, 0, 0.5], ["F", "4h", 0, 0.2979, 0.5], ["F", "4i", 0, 0, 0.2575]], "relaxed_in": "r²SCAN", "starting_structure": "a calculated one, made by putting other elements into a structure from the Materials Project or the Crystallography Open Database and relaxing it with the learned potential PET-OMat"}, "values": {"mean_charges_e": {"Mg": 1.81, "Al": 2.65, "F": -0.89}, "mean_basin_volumes_Å3": {"Mg": 5.0, "Al": 2.9, "F": 14.2}}, "ground_state": {"method": "r²SCAN", "program": "our DFT code", "energy_above_hull_meV_per_atom": 46, "magnetic_order": "none"}, "notes_on_the_results": {"notes": ["The remaining notes are on the crystal's structure and ground state.", "Another structure of this formula, one built by analogy in space group C2/c, lies 9 meV per atom below the crystal."]}, "run_times": {"this_property": ["Our DFT code, r²SCAN single point with Bader charges (7 atoms, 540 k-points): 7 s on 4 vCPUs (AMD EPYC)."]}}